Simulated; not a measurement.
{"formula": "Cu2BeSiSe4", "space_group": "I-42m", "property": "elastic stiffness", "method": {"name": "r²SCAN, from the stresses under strains of about 1% with the atoms relaxed, at 0 K", "program": "dft", "known_error": "In our tests of r²SCAN on semiconductors and insulators without moments, the bulk modulus was typically 6% from the measured one (167 crystals), and the shear modulus 4%, mostly too high (57)."}, "notes": ["The constants are the independent ones, in Voigt's notation, with x along a and y in the plane of a and b.", "The first three moduli are a polycrystal's, as Hill's means of Reuss's and Voigt's bounds, and they give the sound speeds and the Debye temperature. The hydrostatic bulk modulus is a single crystal's, in the limit of zero pressure. The minimum conductivity is Cahill's estimate of what vibrations alone would carry in the same solid fully disordered, at high temperature, and isn't the crystal's.", "An elastically stable crystal can still have unstable vibrations.", "The remaining notes are on the crystal's structure and ground state.", "Another structure of this formula, one from our own calculations in space group I-4, lies 34 meV per atom below the crystal.", "r²SCAN puts Cu's and Ag's filled d levels too high, so such a compound's gap is typically 0.6 to 1.1 eV too narrow, and can close."], "structure": {"cell": {"a": 5.312, "c": 11.176}, "sites": [["Cu", "4d", 0, 0.5, 0.25], ["Be", "2a", 0, 0, 0], ["Si", "2b", 0, 0, 0.5], ["Se", "8i", 0.247, 0.247, 0.1187]], "relaxed_in": "r²SCAN", "starting_structure": "a calculated one, made by putting other elements into a structure from the Materials Project or the Crystallography Open Database and relaxing it with the learned potential PET-OMat"}, "values": {"bulk_modulus_GPa": 75.9, "shear_modulus_GPa": 36.5, "young_modulus_GPa": 94.4, "poisson_ratio": 0.29, "elastically_stable": true, "elastic_constants_GPa": {"C11": 106, "C12": 60.1, "C13": 59.7, "C33": 112, "C44": 47.8, "C66": 48.9}, "density_g_per_cm3": 5.06, "hydrostatic_bulk_modulus_GPa": 75.9, "bulk_modulus_bounds_GPa": [75.9, 75.9], "shear_modulus_bounds_GPa": [34.4, 38.6], "universal_anisotropy_index": 0.6, "bulk_over_shear_modulus": 2.08, "young_moduli_along_x_y_z_GPa": [63.8, 63.8, 68.8], "linear_compressibilities_along_x_y_z_per_TPa": [4.53, 4.53, 4.11], "longitudinal_sound_speed_km_per_s": 4.96, "transverse_sound_speed_km_per_s": 2.69, "mean_sound_speed_km_per_s": 3.0, "debye_temperature_K": 330, "minimum_lattice_thermal_conductivity_W_per_m_K": 0.79}, "ground_state": {"method": "r²SCAN", "program": "dft", "energy_above_hull_meV_per_atom": 37, "magnetic_order": "none"}, "run_times": {"this_property": ["r²SCAN relaxation in a fixed cell for the elastic constants, 2 runs (8 atoms, 147 k-points, 5 steps): 15 to 16 s each on 16 vCPUs (AMD EPYC).", "r²SCAN relaxation in a fixed cell for the elastic constants, 3 runs (8 atoms, 147 k-points): from 14 s (1 step) to 30 s (5 steps) on 4 vCPUs (AMD EPYC), summing to 74 s.", "Together these used 13 vCPU-minutes."]}}